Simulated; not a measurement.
{"molecule": "SiF(NMe2)", "what": "How (dimethylamido)fluorosilicon ionises, takes up an electron and breaks into ions, in the gas", "formula": "C2H6FNSi", "ligands": {"NMe2": "dimethylamido"}, "about": "Each species is calculated as one molecule in vacuum, in its lowest form found. Molecules are chosen to fill series, and some have never been made.", "series": ["The ions of MF(NMe2), in the gas", "The ions of Si(NMe2)X, in the gas", "The ions of SiFX, in the gas", "The ions of SiFₙ(NMe2), in the gas", "The ions of SiF₂₋ₙ(NMe2)ₙ, in the gas", "The ions of SiF(NMe2)ₙ, in the gas", "Ions by the loss of F from MF(NMe2), in the gas", "Ions by the loss of X from Si(NMe2)X, in the gas", "Ions by the loss of F from SiFX, in the gas", "Ions by the loss of F from SiFₙ(NMe2), in the gas", "Ions by the loss of F from SiF(NMe2)ₙ, in the gas", "Ions by the loss of NMe2 from MF(NMe2), in the gas", "Ions by the loss of NMe2 from Si(NMe2)X, in the gas", "Ions by the loss of X from SiFX, in the gas", "Ions by the loss of NMe2 from SiFₙ(NMe2), in the gas", "Ions by the loss of NMe2 from SiF(NMe2)ₙ, in the gas"], "method": {"program": "PySCF 2.15.1, with density fitting. Our own code converges most of its orbitals, by direct minimisation, moves the atoms, and does some of its sums in a faster order.", "structures": "Relaxed in ωB97X-D3(BJ) and def2-TZVP (def2-SVP on C and H past 12 atoms), with core potentials beyond Kr, and with diffuse s and p functions for an anion. Differences of its forces gave the harmonic vibrations. Hirshfeld's charges and spins rest on spherical, spin-restricted Hartree–Fock atoms in their ground configurations, with fractional fillings.", "search": "A neutral's shapes, conformers and spins were searched with the learned potential OrbMol-v2, and then with DFT. Each ion was relaxed in its likely spins, first in def2-SVP, from the neutral's structure, from forms that the potential proposed and, with up to 8 atoms, from stretched and bent ones. NMe2⁺ also started with a hydrogen moved on to the radical's N, O or S. An ion is given in the lowest form that any start reached, even if its bonds changed. Other isomers weren't searched for, and may lie lower.", "energies": "Differences of single points on those structures, with all electrons and scalar relativity (X2C), in x2c-TZVPPall with diffuse s, p and d functions (on H, x2c-TZVPall with a diffuse s). Each electronic state is the lowest found in ωB97X-D3(BJ), and the other methods start from it. Open shells are unrestricted, and so is a singlet where that was found to lower it. The main method is ωB97M-V, whose VV10 term is added after convergence, and B2GP-PLYP is a double hybrid. Each species has the spin that is lowest in ωB97M-V, unless all three other functionals put another lower. PBE0, and r²SCAN more so, tend to spread a hole or an extra electron too widely, which makes such ions too stable. An anion counts only if it holds its electron, in ωB97M-V and at its own structure, since the energy of one that doesn't depends on the basis.", "CCSD(T)": "On BHandHLYP's determinant of the same state, in x2c-QZVPPall with diffuse s to f functions (on H, x2c-TZVPPall with diffuse s and p). The empty orbitals are cut to the natural ones with fillings over about 10⁻⁴, and MP2 adds the rest. The valence is correlated, with the outer core of groups 1 to 12 and the filled d shell of groups 13 and 14. It isn't extrapolated to a complete basis.", "shared_terms": "Every method's value includes the same spin–orbit shift, from two-component X2C with Boettger's screening, in a split-valence basis, with 30% exact and 70% non-collinear Slater exchange, whose spin part is scaled where a transition metal's spin would otherwise change. In tests that scaling itself lowered a state by up to 0.14 eV (2% of an ionisation energy), and which states had it isn't recorded. The shift can also miss much of a degenerate level's lowering, which matters most in small radicals of heavy metals. Adiabatic values and thresholds are for 0 K, with the same unscaled zero-point energies. Vertical ones have none. An affinity is positive where the anion lies below the neutral.", "neutrals_whose_search_was_refined_in_PBE0-D3(BJ)_in_dft": ["Si(NMe2)", "SiF", "NMe2"]}, "checks_against_measurements": ["On 58 measured vertical ionisation energies of main-group molecules (all closed-shell, and mostly halides, hydrides and organics), ωB97M-V is off by a mean of 0.14 eV (1.3%), which passes the limit of 3% that was set beforehand, as do its trends. It had no case like this one, so this counts as unchecked.", "On 34 measured adiabatic ionisation energies of main-group molecules (mostly small hydrides, halides and alkyls, and none of Ga, In, Sn or Zn), ωB97M-V is off by a mean of 0.16 eV (1.6%), which passes the limit of 3% that was set beforehand, as do its trends. It had no case like this one, so this counts as unchecked.", "On 16 measured thresholds of dissociative ionisation (of halomethanes, three hydrides and three carbonyls), ωB97M-V is off by a mean of 0.25 eV (2.1%), which passes the limit of 3% that was set beforehand, as do its trends. It had no case like this one, so this counts as unchecked.", "Vertical affinities and the other thresholds have no check of their own."], "check_of_the_search": "120 of these molecules, of up to 25 atoms, were drawn at random and calculated again from other starts, with twice the search. Of 63 main-group ones, 59 kept their ionisation energies and adiabatic affinity within 0.05 eV (about 0.5% of an ionisation energy), and in 1 a value changed by over 0.2 eV or only one search found the ion. Of 57 with a transition metal, 54 kept their ionisation energies and adiabatic affinity within 0.05 eV (about 0.5% of an ionisation energy), and in none a value changed by over 0.2 eV or only one search found the ion.", "check_in_a_second_code": "Psi4 1.11 repeated ωB97M-V's single points for 56 small molecules drawn at random, from its own first guess and with no search for the electronic state. Of 99 adiabatic ionisation energies and affinities, 88 agree within 0.02 eV (about 0.2% of an ionisation energy, or 1% of an affinity), and 9 differ by over 0.1 eV. In 8 of those Psi4's total energies are the higher, as they would be if it stopped in a higher state. The median difference is 0.3 meV. ", "doubts": ["Some of these results are doubtful; see the notes after them."], "ionisation": {"vertical_ionisation_energy": {"eV": {"ωB97M-V": 9.4, "PBE0-D3(BJ)": 9.19, "r²SCAN-D4": 9.03, "B2GP-PLYP-D3(BJ)": 9.24, "CCSD(T)": 9.36}, "agreement": "They agree on its sign, and span 0.37 eV (4% of ωB97M-V's).", "of_which_eV": {"spin–orbit": 0.0}}, "adiabatic_ionisation_energy": {"eV": {"ωB97M-V": 8.95, "PBE0-D3(BJ)": 8.75, "r²SCAN-D4": 8.61, "B2GP-PLYP-D3(BJ)": 8.77, "CCSD(T)": 8.9}, "agreement": "They agree on its sign, and span 0.34 eV (4% of ωB97M-V's).", "of_which_eV": {"zero-point": 0.01, "spin–orbit": 0.0}}, "the_ion's_relaxation_from_the_neutral's_structure_in_ωB97M-V_eV": -0.46, "the_orbital_that_is_emptied_in_ωB97M-V": {"percent_on": {"Si 3s": 42, "Si 3p": 32, "F 2p": 8, "N 2p": 7, "C 2p": 4}, "rms_radius_Å": 1.6, "without_that_electron_it_is_a": "doublet"}}, "attachment": {"notes": ["At the neutral's structure, SiF(NMe2)⁻ isn't bound in these calculations, so no vertical affinity is given.", "The lowest form found of SiF(NMe2)⁻ doesn't hold its electron in ωB97M-V.", "With its dipole of 2.5 D in ωB97M-V, the neutral may hold an electron very weakly at its own structure, farther out than these bases reach."]}, "breaking": {"a_threshold_is": "The least energy that an electron has to bring, for two parts at rest in their lowest forms. An ion can appear later than that, since no barrier or rate of breaking is calculated, and attachment happens only at the molecule's resonances, which aren't calculated either. A negative threshold means that the step gives out energy. To break a bond into neutrals or an ion pair, an electron usually has to excite the molecule first, which can take several eV more than the energy given. Only the breaks that are listed were calculated, and another, such as one within a ligand or the loss of H2 or HX, may need less.", "breaks": [{"parts": [{"species": "Si(NMe2)", "name": "(dimethylamido)silicon", "spins": {"Si(NMe2)": "doublet", "Si(NMe2)⁺": "singlet", "Si(NMe2)⁻": "triplet"}, "in_ωB97M-V_eV": {"adiabatic ionisation energy": 6.23, "adiabatic electron affinity": 0.05}}, {"species": "F", "name": "fluorine atom", "spins": {"F": "doublet", "F⁺": "triplet", "F⁻": "singlet"}, "in_ωB97M-V_eV": {"adiabatic ionisation energy": 17.43, "adiabatic electron affinity": 3.34}}], "thresholds": [{"bond dissociation energy at 0 K": "SiF(NMe2) → Si(NMe2) + F", "eV": {"ωB97M-V": 6.41, "PBE0-D3(BJ)": 6.11, "r²SCAN-D4": 6.21, "B2GP-PLYP-D3(BJ)": 6.27, "CCSD(T)": 6.32}, "agreement": "They agree on its sign, and span 0.30 eV (5% of ωB97M-V's).", "of_which_eV": {"zero-point": -0.08, "spin–orbit": 0.0}}, {"dissociative ionisation": "e⁻ + SiF(NMe2) → Si(NMe2)⁺ + F + 2 e⁻", "eV": {"ωB97M-V": 12.64, "PBE0-D3(BJ)": 12.65, "r²SCAN-D4": 12.8, "B2GP-PLYP-D3(BJ)": 12.62, "CCSD(T)": 12.73}, "agreement": "They agree on its sign, and span 0.18 eV (1% of ωB97M-V's).", "of_which_eV": {"zero-point": -0.09, "spin–orbit": 0.0}, "dissociation_energy_of_SiF(NMe2)⁺_into_these_in_ωB97M-V_eV": 3.68}, {"dissociative ionisation": "e⁻ + SiF(NMe2) → Si(NMe2) + F⁺ + 2 e⁻", "eV": {"ωB97M-V": 23.84, "PBE0-D3(BJ)": 23.54, "r²SCAN-D4": 23.74, "B2GP-PLYP-D3(BJ)": 23.64, "CCSD(T)": 23.65}, "agreement": "They agree on its sign, and span 0.30 eV (1% of ωB97M-V's).", "of_which_eV": {"zero-point": -0.08, "spin–orbit": 0.0}, "dissociation_energy_of_SiF(NMe2)⁺_into_these_in_ωB97M-V_eV": 14.88}, {"dissociative attachment": "e⁻ + SiF(NMe2) → Si(NMe2)⁻ + F", "eV": {"ωB97M-V": 6.35, "PBE0-D3(BJ)": 5.88, "r²SCAN-D4": 5.92, "B2GP-PLYP-D3(BJ)": 6.21, "CCSD(T)": 6.18}, "agreement": "They agree on its sign, and span 0.47 eV (7% of ωB97M-V's).", "of_which_eV": {"zero-point": -0.15, "spin–orbit": 0.0}}, {"dissociative attachment": "e⁻ + SiF(NMe2) → Si(NMe2) + F⁻", "eV": {"ωB97M-V": 3.07, "PBE0-D3(BJ)": 2.89, "r²SCAN-D4": 2.93, "B2GP-PLYP-D3(BJ)": 2.92, "CCSD(T)": 2.98}, "agreement": "They agree on its sign, and span 0.18 eV (6% of ωB97M-V's).", "of_which_eV": {"zero-point": -0.08, "spin–orbit": 0.0}}, {"ion pair": "e⁻ + SiF(NMe2) → Si(NMe2)⁺ + F⁻ + e⁻", "eV": {"ωB97M-V": 9.3, "PBE0-D3(BJ)": 9.43, "r²SCAN-D4": 9.51, "B2GP-PLYP-D3(BJ)": 9.27, "CCSD(T)": 9.38}, "agreement": "They agree on its sign, and span 0.24 eV (3% of ωB97M-V's).", "of_which_eV": {"zero-point": -0.09, "spin–orbit": 0.0}}]}, {"parts": [{"species": "SiF", "name": "fluorosilylidyne radical", "spins": {"SiF": "doublet", "SiF⁺": "singlet", "SiF⁻": "triplet"}, "in_ωB97M-V_eV": {"adiabatic ionisation energy": 7.16, "adiabatic electron affinity": 0.74}}, {"species": "NMe2", "name": "dimethylaminyl radical", "spins": {"NMe2": "doublet", "NMe2⁺": "singlet", "NMe2⁻": "singlet"}, "in_ωB97M-V_eV": {"adiabatic ionisation energy, to NMe2⁺ (rearranged)": 5.76, "adiabatic electron affinity": 0.47}, "notes": ["NMe2⁺ has 1 stretched or broken C–H bond (1.97 Å) and 1 new N–H contact at a bonding distance (1.02 Å).", "In the search's def2-SVP, the lowest form with the neutral's bonds is a triplet 3.2 eV higher, which may not be a minimum."]}], "thresholds": [{"bond dissociation energy at 0 K": "SiF(NMe2) → SiF + NMe2", "eV": {"ωB97M-V": 4.21, "PBE0-D3(BJ)": 4.03, "r²SCAN-D4": 3.97, "B2GP-PLYP-D3(BJ)": 4.18, "CCSD(T)": 4.22}, "agreement": "They agree on its sign, and span 0.25 eV (6% of ωB97M-V's).", "of_which_eV": {"zero-point": -0.18, "spin–orbit": -0.01}}, {"dissociative ionisation": "e⁻ + SiF(NMe2) → SiF⁺ + NMe2 + 2 e⁻", "eV": {"ωB97M-V": 11.37, "PBE0-D3(BJ)": 11.55, "r²SCAN-D4": 11.54, "B2GP-PLYP-D3(BJ)": 11.51, "CCSD(T)": 11.58}, "agreement": "They agree on its sign, and span 0.21 eV (2% of ωB97M-V's).", "of_which_eV": {"zero-point": -0.17, "spin–orbit": 0.0}, "dissociation_energy_of_SiF(NMe2)⁺_into_these_in_ωB97M-V_eV": 2.42}, {"dissociative ionisation": "e⁻ + SiF(NMe2) → SiF + NMe2⁺ (rearranged) + 2 e⁻", "eV": {"ωB97M-V": 9.97, "PBE0-D3(BJ)": 9.92, "r²SCAN-D4": 9.96, "B2GP-PLYP-D3(BJ)": 9.91, "CCSD(T)": 9.96}, "agreement": "They agree on its sign, and span 0.06 eV (1% of ωB97M-V's).", "of_which_eV": {"zero-point": -0.03, "spin–orbit": -0.01}, "dissociation_energy_of_SiF(NMe2)⁺_into_these_in_ωB97M-V_eV": 1.01}, {"dissociative attachment": "e⁻ + SiF(NMe2) → SiF⁻ + NMe2", "eV": {"ωB97M-V": 3.47, "PBE0-D3(BJ)": 3.08, "r²SCAN-D4": 2.94, "B2GP-PLYP-D3(BJ)": 3.41, "CCSD(T)": 3.39}, "agreement": "They agree on its sign, and span 0.53 eV (15% of ωB97M-V's).", "of_which_eV": {"zero-point": -0.19, "spin–orbit": 0.0}}, {"dissociative attachment": "e⁻ + SiF(NMe2) → SiF + NMe2⁻", "eV": {"ωB97M-V": 3.74, "PBE0-D3(BJ)": 3.63, "r²SCAN-D4": 3.57, "B2GP-PLYP-D3(BJ)": 3.71, "CCSD(T)": 3.71}, "agreement": "They agree on its sign, and span 0.17 eV (5% of ωB97M-V's).", "of_which_eV": {"zero-point": -0.25, "spin–orbit": -0.01}}, {"ion pair": "e⁻ + SiF(NMe2) → SiF⁻ + NMe2⁺ (rearranged) + e⁻", "eV": {"ωB97M-V": 9.22, "PBE0-D3(BJ)": 8.97, "r²SCAN-D4": 8.93, "B2GP-PLYP-D3(BJ)": 9.14, "CCSD(T)": 9.13}, "agreement": "They agree on its sign, and span 0.29 eV (3% of ωB97M-V's).", "of_which_eV": {"zero-point": -0.04, "spin–orbit": 0.0}}]}], "notes": ["In ωB97M-V the lowest dissociative ionisation here is e⁻ + SiF(NMe2) → SiF + NMe2⁺ (rearranged) + 2 e⁻, at 9.97 eV. It's the lowest in the other methods too.", "Of the thresholds given, the lowest whose ion keeps its own bonds is e⁻ + SiF(NMe2) → SiF⁺ + NMe2 + 2 e⁻, at 11.37 eV.", "In ωB97M-V the lowest dissociative attachment here is e⁻ + SiF(NMe2) → Si(NMe2) + F⁻, at 3.07 eV. It's the lowest in the other methods too."]}, "structures": [{"species": "SiF(NMe2)", "spin": "singlet", "spins_relaxed": ["singlet", "triplet"], "starts_relaxed": {"by the learned potential": 30, "by DFT": 2}, "in_ωB97X-D3(BJ)": {"parts": [{"part": "Si", "count": 1, "Hirshfeld_charge_e": 0.27}, {"part": "F", "count": 1, "distances_Å": {"Si–F": 1.631}, "Hirshfeld_charge_e": -0.21}, {"part": "NMe2", "count": 1, "distances_Å": {"Si–N": 1.704}, "Hirshfeld_charge_e": -0.05}], "angles_degrees": {"F–Si–N": [100]}, "zero_point_energy_eV": 2.348, "atoms_Å": "Si 0.000 0.000 0.000; F 0.905 0.607 1.213; C -0.129 -2.006 2.001; N -0.473 -1.486 0.688; C -1.321 -2.376 -0.088; H 0.407 -2.958 1.910; H -1.034 -2.184 2.594; H 0.504 -1.296 2.530; H -2.270 -2.562 0.427; H -1.542 -1.930 -1.062; H -0.827 -3.340 -0.257"}}, {"species": "SiF(NMe2)⁺", "spin": "doublet", "⟨S²⟩_in_ωB97M-V": 0.75, "starts_relaxed": {"by the learned potential": 20, "by DFT": 2}, "in_ωB97X-D3(BJ)": {"parts": [{"part": "Si", "count": 1, "Hirshfeld_charge_e": 0.81, "Hirshfeld_spin": 0.8}, {"part": "F", "count": 1, "distances_Å": {"Si–F": 1.56}, "Hirshfeld_charge_e": -0.1, "Hirshfeld_spin": 0.08}, {"part": "NMe2", "count": 1, "distances_Å": {"Si–N": 1.635}, "Hirshfeld_charge_e": 0.29, "Hirshfeld_spin": 0.12}], "angles_degrees": {"F–Si–N": [120]}, "zero_point_energy_eV": 2.361, "atoms_Å": "Si 0.000 0.000 0.000; F 0.911 0.884 0.906; C -0.176 -1.966 1.890; N -0.527 -1.447 0.550; C -1.387 -2.323 -0.269; H 0.353 -2.912 1.770; H -1.096 -2.122 2.455; H 0.460 -1.261 2.425; H -2.330 -2.486 0.255; H -1.593 -1.865 -1.239; H -0.880 -3.276 -0.426"}}], "notes_on_the_results": {"doubts": ["The singlet of Si(NMe2)⁻ lies too close to its triplet to be sure of its spin."]}, "run_times": ["search over shapes, conformers and spins, with the learned potential OrbMol-v2 (11 atoms): 22 s on 4 vCPUs (AMD EPYC).", "ωB97X-D3(BJ) relaxations of a neutral species, with its vibrations, and its single points in four functionals and with spin–orbit coupling, and its ions at that structure, its Hartree–Fock orbitals and its dipole in small fields, in PySCF, 5 runs (1 to 11 atoms): 14 to 591 s each on 4 vCPUs (AMD EPYC, Intel Xeon).", "CCSD(T) in a quadruple-zeta basis, in PySCF, 6 runs (10 to 11 atoms): 72 to 506 s each on 8 vCPUs (AMD EPYC).", "search over the ions' shapes, conformers and spins, with the learned potential OrbMol-v2, 3 runs (9 to 11 atoms): 31 to 78 s each on 4 vCPUs (AMD EPYC).", "ωB97X-D3(BJ) relaxations of a cation, with its vibrations, and its single points in four functionals and with spin–orbit coupling, in PySCF, 5 runs (1 to 11 atoms): 10 to 632 s each on 4 vCPUs (AMD EPYC, Intel Xeon).", "ωB97X-D3(BJ) relaxations of an anion, in PySCF (11 atoms): 798 s on 4 vCPUs (AMD EPYC).", "ωB97X-D3(BJ) relaxations of an anion, with its vibrations, and its single points in four functionals and with spin–orbit coupling, in PySCF, 4 runs (1 to 10 atoms): 13 to 624 s each on 4 vCPUs (AMD EPYC).", "CCSD(T) in a quadruple-zeta basis, in PySCF, 9 runs (1 to 9 atoms): 7 to 250 s each on 4 vCPUs (AMD EPYC, Intel Xeon)."]}